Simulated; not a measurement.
{"formula": "SrTiO3", "space_group": "Pm-3m", "property": "the optical frequencies, with the atoms that move in each", "method": {"name": "lattice dynamics at Γ, starting from the crystal as relaxed in HSE06+D3", "program": "our DFT code", "run_in": "HSE06+D3", "as_run": ["Our DFT code calculated the vibrations at Γ by perturbation theory in HSE06+D3, for the relaxed crystal."], "in_general": "The harmonic frequencies at the zone centre of the primitive cell are calculated in the ground state's own method and magnetic order, for a metal or an insulator. They leave out the longitudinal shift, anharmonicity and the rest of the zone, so they can't show that a crystal is stable. Against 15 or more crystals' measurements, r²SCAN's and HSE06's highest frequency was typically 2 or 3% off, more if soft. Our DFT code gives the force constants, or VASP the forces on displaced atoms, from which our own scripts take them. The scripts impose the crystal's symmetry and the acoustic sum rule, and find the modes."}, "notes": ["Our DFT code calculated the vibrations at Γ by perturbation theory in HSE06+D3, for the relaxed crystal."], "values": {"lowest_optical_vibration_at_Γ_in_cm⁻¹": 58, "highest_vibration_at_Γ_without_the_longitudinal_shift_in_cm⁻¹": 563}, "structure": {"cell": {"a": 3.861}, "sites": [["Sr", "1a", 0, 0, 0], ["Ti", "1b", 0.5, 0.5, 0.5], ["O", "3c", 0, 0.5, 0.5]], "relaxed_in": "HSE06+D3", "starting_structure": "a measured one from the Crystallography Open Database"}, "notes_on_the_results": {"notes": ["Optical vibrations at Γ in cm⁻¹, each with the element that has the largest share of its kinetic energy: 58 (×3, 71% O), 174 (×3, 53% Ti), 257 (×3, 100% O), 563 (×3, 100% O). In a polar crystal these are the transverse frequencies.", "Each element's frequency in cm⁻¹, if one of its atoms moved in every primitive cell, all in step, with the other atoms held, as a root mean square over sites and directions: Sr 118, Ti 129 and O 359. That leaves out the forces between an atom and its own copies, the nearest 3.9 Å away, so an atom that moved alone could be far faster. The root mean square of all the frequencies at Γ, with the three acoustic ones as zero, is 289 cm⁻¹."]}, "run_times": {"this_calculation": ["Our DFT code, HSE06+D3 DFPT Γ-point phonons with their ground state (5 atoms, 256 k-points): 98 s on 16 vCPUs (Intel Xeon)."]}}